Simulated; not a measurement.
{"formula": "CaRhGa", "space_group": "Pnma", "property": "Bader charges", "method": {"name": "r²SCAN, with Bader's analysis of the density", "program": "our DFT code", "known_error": "In our tests on over 100 crystals, our DFT code's and VASP's mean charges of an element differed by 0.01 e in the median, and by about 0.3 e at most, in perchlorates, where our DFT code's match a calculation with all the electrons."}, "notes": ["A Bader charge is not an oxidation state: in a salt it's usually smaller, and in an alloy it also counts how the atoms share the space.", "Our own script averages the atoms' charges, and gives any maximum of the density on a bond between two like atoms of a non-metal or metalloid to those atoms.", "Electrons between the atoms, as in an electride, count as an atom's unless the density has a maximum there."], "caution": "The crystal's structure or ground state is in some doubt; see the notes after the results.", "values": {"mean_charges_e": {"Ca": 1.35, "Rh": -1.24, "Ga": -0.1}, "mean_basin_volumes_Å3": {"Ca": 13.6, "Rh": 25.3, "Ga": 18.9}}, "structure": {"cell": {"a": 7.336, "b": 4.421, "c": 7.122}, "sites": [["Ca", "4c", 0.0142, 0.25, 0.1882], ["Rh", "4c", 0.3437, 0.25, 0.9263], ["Ga", "4c", 0.1877, 0.25, 0.603]], "relaxed_in": "r²SCAN", "starting_structure": "a calculated one from the Open Quantum Materials Database"}, "ground_state": {"method": "r²SCAN", "program": "our DFT code", "energy_above_hull_meV_per_atom": 34, "magnetic_order": "none"}, "notes_on_the_results": {"notes": ["The remaining notes are on the crystal's structure and ground state.", "The crystal lies 34 meV per atom above another structure of this formula, one from Alexandria in space group P4/nmm."]}, "run_times": {"this_property": ["Our DFT code, r²SCAN single point with Bader charges (12 atoms, 400 k-points): 18 s on 16 vCPUs (Intel Xeon)."]}}